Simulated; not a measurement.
{"formula": "Ba(O2)5", "space_group": "P4/mcc", "property": "orbital make-up of the electronic states", "method": {"name": "r²SCAN+rVV10, with Löwdin's projections of the states", "program": "our DFT code", "known_error": "In our tests on 61 crystals, our DFT code and VASP agreed within 0.05 eV on a centre and 1 point on a share nine times in ten, but another choice of orbitals often changes a share by 10 to 60% of itself, and typically moves a centre by 0.1 eV, or by 0.3 for an early metal's d and 0.7 for a metal's p."}, "notes": ["Our DFT code projects the states on free atoms' orbitals, made orthogonal by Löwdin's method, and our own script averages over energy, so counts and shares are approximate.", "A shell's centre is the mean energy of the middle 80% of its filled states, over all its element's atoms, and its marks are the means around their 10% and 90% points. Its count includes its share of the bonds, so a formally empty shell has one too.", "What a shell has below the lowest energy that is counted, as in the 2s bands of N, O and F, is left out, so its count can be short.", "Energies are from the valence-band top, and states are counted down to −12 eV, or −17 for Ba 5p. A shell may have gaps between its marks, so its centre is a mean and needn't be a level. Weight in a distant band can pull a mark far out, and the centre too.", "The shares of the highest filled and the lowest empty state are means over any states that are degenerate with them. Those within 0.3 eV can differ, since a flatter band nearby can outweigh that state.", "The rest of the states lies in shells that aren't named, such as most elements' outer s, or in no orbital, as between the atoms. Most metals' empty p shells aren't projected on, so their neighbours' counts and shares take in part of that weight.", "The empty d shell of Ba is projected on for the shares, and not for the counts.", "The d shell of Ba is wide enough to take in part of the neighbours' states, so its weight in the filled states can be too high.", "These states are calculated without spin–orbit coupling, which would split Ba 5p.", "The remaining notes are on the crystal's structure and ground state.", "Where the moments lie on non-metals, the gap in r²SCAN+rVV10 can be far narrower than a hybrid functional's.", "r²SCAN+rVV10 can choose the wrong magnetic order, or give one to a crystal that really has none."], "caution": "The crystal's structure or ground state is in some doubt; see the notes after the results.", "values": {"filled_shells": {"Ba 5p": {"electrons_per_atom": 6.0, "centre_eV": -12.7, "lower_mark_eV": -13.7, "upper_mark_eV": -11.3}, "O 2p": {"electrons_per_atom": 3.9, "centre_eV": -5.59, "lower_mark_eV": -8.8, "upper_mark_eV": -1.1}}, "shares_within_0.3_eV_of_the_valence_band_top_percent": {"O 2p": 96, "Ba 5d": 2, "the rest": 2}, "shares_within_0.3_eV_of_the_conduction_band_bottom_percent": {"O 2p": 94, "Ba 5d": 5, "the rest": 1}, "shares_of_the_highest_filled_state_percent": {"O 2p": 98, "the rest": 2}, "shares_of_the_lowest_empty_state_percent": {"O 2p": 90, "Ba 5d": 9, "the rest": 1}}, "structure": {"cell": {"a": 5.759, "c": 10.014}, "sites": [["Ba", "2a", 0, 0, 0.25], ["O", "4h", 0.5, 0.5, 0.0601], ["O", "16n", 0.0413, 0.3994, 0.1014]], "relaxed_in": "r²SCAN+rVV10", "starting_structure": "a calculated one from the Materials Project"}, "ground_state": {"method": "r²SCAN+rVV10", "program": "our DFT code", "energy_above_hull_meV_per_atom": 168, "magnetic_order": "ferrimagnetic", "kind_of_order_is_decided_in_this_method": false}, "notes_on_the_results": {"notes": ["The highest energy at which Ba 5p holds most of the states is −12.06 eV, and the next band begins 2.80 eV above that.", "The remaining notes are on the crystal's structure and ground state.", "The magnetic order is undecided, since the lowest states are too close to rank with confidence.", "The gap depends on the order: in r²SCAN+rVV10 and on the same k-points, another state, with opposed spins and no net moment, has a gap that is 0.15 eV wider."]}, "run_times": {"this_property": ["Our DFT code, r²SCAN+rVV10 single point with density of states, 2 runs (22 atoms, 75 k-points, 600-point k-mesh for the density of states, spin-polarised): 37 to 44 s each on 16 vCPUs (AMD EPYC).", "Of these, the runs added for the analysis of the shells (methods run: r²SCAN+rVV10) used 9.9 vCPU-minutes.", "Of these, the runs added for the analysis of the band edges (methods run: r²SCAN+rVV10) used 12 vCPU-minutes.", "A calculation may also rest on runs that weren't added for it."]}}